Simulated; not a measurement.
{"formula": "HfV2", "space_group": "Fd-3m", "property": "sound speeds, the Debye temperature, and rough estimates of the thermal conductivity", "method": {"name": "Christoffel's equation for sound, starting from the crystal as relaxed in BEEF-vdW", "program": "VASP 6.6.1", "in_general": "The elastic constants, from strained cells in the ground state's own method, give the speeds and the Debye temperature. Cahill's model gives the conductivity of a glass, and Slack's formula a rough one for the crystal, with no scattering calculated and the anharmonicity guessed from Poisson's ratio. In our test on 51 measured crystals, with r²SCAN's elastic constants, Slack's was typically off by a factor of 2.6, either way. The ground state's own program gives the stresses. Our own scripts fit the elastic constants to them, and apply the published formulas."}, "values": {"longitudinal_sound_speed_of_a_polycrystal_in_km/s": null, "shear_sound_speed_of_a_polycrystal_in_km/s": null, "Debye_mean_of_the_sound_speeds_in_km/s": null, "highest_sound_speed_in_any_direction_in_km/s": null, "lowest_sound_speed_in_any_direction_in_km/s": null, "acoustic_impedance_of_a_polycrystal_in_MRayl": null, "Debye_temperature_from_the_elastic_constants_in_K": null, "least_lattice_thermal_conductivity_at_300_K_by_Cahill's_model_in_W/(m_K)": null, "lattice_thermal_conductivity_at_300_K_by_Slack's_formula_in_W/(m_K)": null}, "structure": {"origin_choice": 2, "cell": {"a": 7.326}, "sites": [["Hf", "8a", 0.125, 0.125, 0.125], ["V", "16d", 0.5, 0.5, 0.5]], "relaxed_in": "BEEF-vdW", "starting_structure": "a measured one from the Crystallography Open Database"}, "notes_on_the_results": {"notes": ["Sound, from the elastic constants by VASP's BEEF-vdW: there are no speeds to give.", "Elastic constants in GPa (atoms relaxed under strains of about 2%): C₁₁ = 142, C₁₂ = 147, C₄₄ = −0.8.", "The crystal is mechanically unstable, and has no moduli: a strain in the proportions ε₁ = ε₂ = −0.5, ε₃ = 1 lowers its energy."]}, "run_times": {"this_calculation": ["The learned potential PET-OMat, finite-difference Hessian to precondition DFT's relaxation, 2 runs (6 atoms): 9 to 10 s each on 4 vCPUs (Intel Xeon).", "VASP, BEEF-vdW relaxation in a fixed cell for the elastic constants, 2 runs (6 atoms, 13×13×13 k-mesh, 2 steps): 8.3 to 10 min each on 16 vCPUs (AMD EPYC).", "Together these used 4.9 vCPU-hours."]}}